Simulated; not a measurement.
{"formula": "K2Zn2Be3F12", "space_group": "P2_13", "property": "electric field gradients and quadrupole couplings", "method": {"name": "r²SCAN", "program": "dft", "known_error": "In our tests on 74 crystals, 83 quadrupole couplings of various elements lay typically 10% from the measured ones, and within 25% four times in five, though small ones can be far off."}, "notes": ["The gradients are for atoms at rest. Vzz is the tensor's principal value of largest size. A coupling is the size of eQVzz/h, for the isotope's tabulated quadrupole moment Q (Stone, IAEA, INDC(NDS)-0833, 2021). A site's number counts its element's sites in the structure's order.", "The remaining notes are on the crystal's structure and ground state.", "The gap of a halide in r²SCAN is typically 25 to 35% too narrow, by our tests."], "structure": {"cell": {"a": 9.919}, "sites": [["K", "4a", 0.0629, 0.0629, 0.0629], ["K", "4a", 0.2969, 0.2969, 0.2969], ["Zn", "4a", 0.5838, 0.5838, 0.5838], ["Zn", "4a", 0.8483, 0.8483, 0.8483], ["Be", "12b", 0.0378, 0.7288, 0.1274], ["F", "12b", 0.0068, 0.5805, 0.1557], ["F", "12b", 0.0122, 0.8068, 0.26], ["F", "12b", 0.0237, 0.9414, 0.796], ["F", "12b", 0.0758, 0.184, 0.7447]], "relaxed_in": "r²SCAN", "starting_structure": "a measured one from the Crystallography Open Database"}, "values": {"sites": {"K1": {"Vzz_1e21_V_per_m2": -0.057, "asymmetry": 0.0, "isotope": "39K", "quadrupole_coupling_size_MHz": 0.083, "highest_NQR_line_MHz": 0.042}, "K2": {"Vzz_1e21_V_per_m2": 1.57, "asymmetry": 0.0, "isotope": "39K", "quadrupole_coupling_size_MHz": 2.29, "highest_NQR_line_MHz": 1.15}, "Zn1": {"Vzz_1e21_V_per_m2": 1.07, "asymmetry": 0.0, "Vzz_axis": "along ⟨111⟩", "isotope": "67Zn", "quadrupole_coupling_size_MHz": 3.17, "highest_NQR_line_MHz": 0.951}, "Zn2": {"Vzz_1e21_V_per_m2": 0.75, "asymmetry": 0.0, "Vzz_axis": "along ⟨111⟩", "isotope": "67Zn", "quadrupole_coupling_size_MHz": 2.22, "highest_NQR_line_MHz": 0.665}, "Be": {"Vzz_1e21_V_per_m2": 0.076, "asymmetry": 0.54, "isotope": "9Be", "quadrupole_coupling_size_MHz": 0.098, "highest_NQR_line_MHz": 0.051}, "F1": {"Vzz_1e21_V_per_m2": 8.58, "asymmetry": 0.33}, "F2": {"Vzz_1e21_V_per_m2": 7.96, "asymmetry": 0.25}, "F3": {"Vzz_1e21_V_per_m2": 9.09, "asymmetry": 0.06}, "F4": {"Vzz_1e21_V_per_m2": 7.03, "asymmetry": 0.52}}}, "ground_state": {"method": "r²SCAN", "program": "dft", "energy_above_hull_meV_per_atom": 10, "magnetic_order": "none"}, "run_times": {"this_property": ["r²SCAN single point with electric field gradients (76 atoms, 54 k-points): 28 s on 16 vCPUs (AMD EPYC)."]}}